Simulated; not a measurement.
{"material": "amorphous Ge₂₀Si₁₂As₅Se₆₃", "family": "infrared chalcogenide glasses", "design": {"base": "Se", "second": "Ge", "second_percent": 20, "third": "As", "third_percent": 5, "fourth": "Si", "fourth_percent": 12}, "nominal_atomic_percent": {"As": 5.0, "Ge": 20.0, "Se": 63.0, "Si": 12.0}, "method": "One cell of this glass, which learned potentials quenched from the melt and DFT then relaxed. One cell's values scatter about the glass's. The melts were cooled under a load, which was chosen to bring six trial glasses near their measured densities. So fast a quench leaves more disorder than a real glass has, and the composition may really crystallise or unmix. VASP then calculated the cells in r²SCAN+rVV10 at one k-point, without spin. A learned potential proposes how the ions follow a strain or a field, and directions in which it slides are pinned. That can leave one cell's modulus a fifth too high. The moduli are Voigt's averages, an upper bound. Neighbours are counted within 0.4 Å of the sum of their covalent radii but not across four-membered rings, and their means are over the atoms. The mean bond length averages each kind of bond's median. The formation energy is from the elements' crystals and molecules, with no correction. The electrons' responses are plain r²SCAN's. The spectrum is of independent electrons on a finer mesh, with the empty bands raised by HSE06's shift. Tauc's line is fitted where α is 100,000 to 400,000 per cm. The index is at 1550 nm, from that spectrum alone. The index leaves out the defects' absorption, below the Tauc gap or under 0.25 eV in r²SCAN. A nearly gapless cell's index can be a fifth from the others'.", "check_against_measurements": {"summary": "Against measurements on chalcogenide films and glasses, this method's mean error, and its root-mean-square error in a change, were: density 3% low and 4% (32 cases, and 1 with no value); Young's modulus 14% low and 20% (32 cases); index 7% high and 11% (18 cases); dielectric constant κ 4% high and 24% (8 cases, and 2 with no value); Tauc gap 22% low and 29% (27 cases). Over amorphous materials of all sorts, they were 1% high and 2% for 50 bond lengths, and 1% high and 13% for 53 coordination numbers. Between like materials the Tauc gap did no better than predicting no change. There were too few cases to judge dielectric constant κ. No formation energy or thermal conductivity was compared.", "properties": {"density": {"bar": "met", "least_change_taken_as_resolved": "10%"}, "Young's modulus": {"bar": "missed, with an error in a change of 20%, against a bar of 13% and 44% for predicting no change", "least_change_taken_as_resolved": "22%"}, "refractive index": {"bar": "missed, with an error in a change of 11%, against a bar of 3.5% and 22% for predicting no change", "least_change_taken_as_resolved": "13%"}, "mean bond length": {"bar": "missed, with an error in a change of 2.7% among films, against a bar of 2% and 22% for predicting no change", "least_change_taken_as_resolved": "4%"}, "mean coordination number": {"bar": "missed, with an error in a change of 13% (15% among films), against a bar of 10% and 69% for predicting no change", "least_change_taken_as_resolved": "17%"}}, "failed": {"Tauc gap, between like materials": "an error in a change of 29%, against a bar of 9% and 24% for predicting no change"}}, "atoms_in_the_cell": {"As": 4, "Ge": 20, "Se": 62, "Si": 12}, "density_g_per_cm3": 3.888, "youngs_modulus_gpa": 11.857, "mean_coordination": 2.673, "mean_bond_length_angstrom": 2.357, "formation_energy_ev_per_atom": -0.251, "bulk_modulus_gpa": 11.471, "shear_modulus_gpa": 4.465, "failures": [], "structure_from_the_learned_potential": {"cubic_cell_side_angstrom": 14.322, "positions_angstrom": {"As": [[4.37, 3.441, 1.744], [10.582, 2.441, 9.688], [11.331, 2.866, 7.313], [11.452, 8.794, 3.141]], "Ge": [[9.383, 10.804, 7.283], [6.803, 9.027, 9.197], [7.995, 5.365, 10.079], [8.211, 1.373, 4.793], [2.364, 6.326, 9.13], [11.974, 13.887, 11.214], [5.377, 6.66, 6.332], [3.271, 0.683, 10.176], [5.753, 11.969, 7.29], [6.368, 13.418, 13.767], [13.212, 6.805, 6.753], [6.874, 3.284, 6.818], [12.805, 4.429, 8.493], [13.572, 6.865, 0.053], [5.375, 10.034, 0.942], [4.059, 12.91, 5.719], [14.211, 1.288, 9.0], [4.744, 10.814, 11.752], [3.849, 12.81, 8.965], [7.638, 1.87, 1.299]], "Se": [[0.248, 13.506, 4.468], [6.558, 3.956, 0.958], [10.13, 5.415, 11.103], [6.732, 0.618, 3.077], [3.658, 0.964, 5.344], [4.771, 4.218, 6.66], [5.033, 1.95, 11.189], [3.14, 3.58, 13.992], [2.261, 12.41, 7.224], [3.792, 5.964, 2.003], [13.037, 1.277, 6.937], [1.255, 4.279, 3.996], [8.644, 10.514, 9.507], [12.227, 10.917, 3.869], [9.247, 8.755, 12.687], [10.396, 13.159, 1.443], [12.257, 8.89, 0.698], [9.66, 5.967, 0.459], [12.15, 5.745, 4.859], [1.978, 0.433, 12.166], [3.554, 12.346, 3.452], [14.002, 13.486, 10.027], [0.622, 7.635, 3.049], [11.732, 6.553, 8.59], [1.821, 4.902, 11.096], [1.829, 1.104, 1.993], [8.047, 0.74, 13.556], [2.947, 11.097, 10.291], [10.246, 0.075, 9.663], [1.443, 7.509, 13.878], [11.536, 11.903, 12.445], [5.349, 9.583, 7.409], [1.046, 8.213, 10.058], [6.439, 7.912, 0.587], [4.503, 0.19, 0.422], [4.409, 9.376, 3.045], [8.356, 3.724, 5.01], [3.064, 7.384, 5.565], [10.304, 0.247, 4.742], [6.867, 6.653, 4.206], [6.24, 12.646, 11.535], [9.269, 9.334, 2.248], [11.547, 11.793, 7.421], [12.98, 4.987, 1.367], [6.817, 5.676, 12.121], [9.768, 2.704, 1.877], [13.187, 2.987, 10.45], [7.855, 12.137, 6.071], [0.539, 5.153, 7.447], [7.074, 11.707, 0.966], [14.001, 9.011, 6.533], [12.851, 6.511, 12.189], [14.01, 12.629, 0.732], [3.604, 10.561, 13.81], [10.112, 8.803, 6.106], [7.069, 0.905, 6.819], [5.74, 8.698, 11.292], [2.08, 2.013, 8.574], [12.821, 1.66, 2.235], [7.811, 3.231, 9.085], [7.769, 6.976, 8.378], [12.157, 1.038, 13.075]], "Si": [[2.317, 6.275, 3.811], [12.022, 13.343, 14.162], [5.552, 7.445, 2.642], [10.766, 0.773, 2.57], [14.245, 14.229, 2.344], [8.895, 6.47, 12.693], [9.999, 8.218, 0.423], [12.03, 10.076, 6.001], [13.869, 5.656, 3.35], [3.745, 1.569, 13.04], [0.799, 6.789, 11.757], [2.355, 14.237, 3.84]]}}, "structure_relaxed_by_dft": {"cubic_cell_side_angstrom": 14.396, "positions_angstrom": {"As": [[4.404, 3.627, 1.774], [10.667, 2.61, 9.717], [11.477, 3.051, 7.288], [11.246, 8.737, 3.301]], "Ge": [[9.283, 10.776, 6.934], [6.622, 9.088, 9.154], [7.967, 5.425, 10.078], [8.241, 1.364, 4.76], [2.408, 6.84, 9.349], [12.082, 14.077, 11.228], [5.916, 6.392, 5.775], [3.02, 0.646, 10.408], [6.081, 12.126, 7.544], [6.36, 13.473, 13.754], [13.471, 6.965, 6.889], [7.009, 3.128, 6.961], [12.993, 4.532, 8.517], [13.55, 6.957, 0.135], [5.601, 10.11, 0.915], [3.999, 12.815, 6.099], [14.323, 1.395, 8.965], [4.644, 10.911, 11.853], [3.694, 12.854, 9.203], [7.629, 1.862, 1.209]], "Se": [[0.084, 13.439, 4.55], [6.326, 3.666, 0.354], [10.151, 5.625, 11.021], [6.626, 0.819, 3.081], [3.581, 0.777, 5.501], [4.98, 4.169, 6.581], [4.867, 1.901, 11.434], [2.844, 3.416, 14.366], [2.035, 12.423, 7.458], [3.735, 6.105, 1.76], [13.082, 1.365, 6.926], [1.436, 4.369, 4.056], [8.67, 10.365, 9.213], [12.446, 10.745, 3.829], [9.317, 8.876, 12.732], [10.502, 13.259, 1.402], [12.217, 8.917, 0.771], [9.711, 6.03, 0.368], [12.437, 5.923, 4.971], [1.671, 0.7, 12.439], [3.419, 12.065, 3.848], [14.097, 13.667, 10.015], [0.845, 7.797, 3.27], [11.883, 6.64, 8.635], [2.236, 5.357, 11.317], [1.908, 0.878, 2.212], [8.127, 0.646, 13.614], [2.633, 11.392, 10.81], [10.349, 0.234, 9.676], [1.258, 7.855, 14.049], [11.666, 12.058, 12.424], [5.059, 9.817, 7.607], [0.767, 8.417, 10.278], [6.466, 7.96, 0.274], [4.475, 0.038, 0.432], [4.952, 9.354, 3.096], [8.599, 3.668, 5.27], [3.579, 7.297, 5.497], [10.306, 0.215, 4.643], [6.951, 5.941, 3.463], [6.256, 12.651, 11.542], [9.162, 9.386, 2.234], [11.446, 11.826, 7.32], [13.172, 5.1, 1.54], [6.87, 5.775, 12.149], [9.751, 2.736, 1.819], [13.247, 3.047, 10.459], [7.752, 11.675, 5.491], [0.705, 5.313, 7.608], [7.219, 11.835, 0.893], [14.176, 9.217, 6.776], [13.03, 6.16, 12.406], [14.071, 12.74, 0.728], [3.719, 10.647, 14.027], [10.344, 8.709, 5.968], [7.176, 0.74, 6.793], [5.672, 8.803, 11.33], [2.08, 2.219, 8.745], [12.908, 1.674, 2.255], [7.847, 3.164, 9.254], [7.258, 6.864, 8.343], [12.232, 1.109, 13.134]], "Si": [[2.548, 6.342, 3.788], [12.119, 13.464, 14.184], [5.707, 7.349, 2.319], [10.816, 0.818, 2.503], [14.288, 14.262, 2.436], [8.947, 6.592, 12.689], [9.995, 8.295, 0.415], [12.186, 10.12, 6.025], [14.15, 5.814, 3.471], [3.595, 1.53, 13.268], [0.786, 6.948, 11.956], [2.304, 14.018, 4.069]]}}, "run_times": ["melt and quench on a learned NEP in LAMMPS, and an anneal on PET-MAD-S 1.6, 6 runs (98 to 102 atoms): 670 to 1,155 s each on 4 vCPUs (AMD EPYC, Intel Xeon).", "r²SCAN+rVV10 relaxation in VASP, 6 runs (98 to 102 atoms): 418 to 1,386 s each on 16 vCPUs (AMD EPYC, Intel Xeon).", "r²SCAN response to a field in VASP, 4 runs (98 to 102 atoms): 977 to 1,937 s each on 16 vCPUs (AMD EPYC, Intel Xeon).", "r²SCAN+rVV10 force constants in VASP, 4 runs (98 to 102 atoms): 409 to 655 s each on 16 vCPUs (AMD EPYC, Intel Xeon).", "r²SCAN+rVV10 elastic constants in VASP, 6 runs (98 to 102 atoms): 661 to 1,001 s each on 16 vCPUs (AMD EPYC, Intel Xeon).", "HSE06 levels in VASP, 4 runs (98 to 102 atoms): 137 to 190 s each on 16 vCPUs (AMD EPYC, Intel Xeon).", "r²SCAN optical spectrum in VASP, 4 runs (98 to 102 atoms): 361 to 513 s each on 16 vCPUs (Intel Xeon)."]}